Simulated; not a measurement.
{"formula": "K2PdH2F8", "space_group": "P2_1/c", "property": "refractive index and optical absorption", "method": {"name": "r²SCAN by independent particles, moved to HSE06's gap, without excitons, local fields, phonons or spin–orbit coupling", "program": "dft", "known_error": "In our tests on 54 crystals with direct gaps over 1.2 eV, it missed the refractive index measured below the gap by 3% on average, while Abbe numbers were about a quarter too high, and absorption near the edge was often only half the measured."}, "notes": ["If this gap lies between the filled and the empty d levels of Pd, excitations within that shell can absorb light far below it.", "The onsets share the error of HSE06's gap. We have no test on such crystals, and in our tests on nine compounds of Pd, Pt or Ir without moments, none an oxide, fluoride or chloride, HSE06 missed the measured gap by 0.3 eV on average, either way.", "Coordinates of k are in the reciprocal axes of the conventional cell.", "The remaining notes are on the crystal's structure and ground state.", "In our tests on compounds of Rh, Ir, Pd, Pt or Au with oxygen or a halogen, the gap in r²SCAN was typically 30 to 50% narrower than HSE06's, which may itself be too wide."], "structure": {"cell": {"a": 5.349, "b": 7.942, "c": 8.519, "beta": 92.38}, "sites": [["K", "4e", 0.427, 0.1877, 0.7165], ["Pd", "2a", 0, 0, 0], ["H", "4e", 0.1439, 0.6609, 0.0495], ["F", "4e", 0.0922, 0.2318, 0.9665], ["F", "4e", 0.1727, 0.0035, 0.2014], ["F", "4e", 0.2969, 0.5713, 0.4026], ["F", "4e", 0.3019, 0.6034, 0.0569]], "relaxed_in": "r²SCAN", "starting_structure": "a guess, made by putting other elements into another crystal's structure, and relaxing or resizing it with learned potentials"}, "values": {"refractive_index_at_long_wavelengths": 1.52, "electronic_permittivity": 2.32, "refractive_index_at_589_nm": 1.54, "refractive_index_at_589_nm_by_polarisation": {"along b": 1.53, "at 4° from c": 1.55, "nearly perpendicular to the bc plane": 1.56}, "birefringence_at_long_wavelengths": 0.03, "birefringence_at_589_nm": 0.033, "abbe_number": 37, "onset_of_direct_absorption_at_1_per_μm_eV": 4.38, "onset_above_band_gap_eV": 0.14, "onset_of_direct_absorption_at_10_per_μm_eV": 5.98, "direct_absorption_at_589_nm_per_μm": 0, "efficiency_of_an_ideal_solar_cell_0.5_μm_thick_by_direct_absorption_percent": 0.0}, "ground_state": {"method": "r²SCAN", "program": "dft", "energy_above_hull_meV_per_atom": 0, "magnetic_order": "none"}, "notes_on_the_results": {"notes": ["Every transition is moved up by 1.80 eV, which makes the least direct gap 4.28 eV, as in HSE06. The band gap in HSE06 is 4.24 eV, and without phonons nothing is absorbed between the two.", "The transition across r²SCAN's least direct gap, at the zone-boundary point k = (0.5, 0, 0), is forbidden or nearly so: its Kane energy 2|p|²/m is under 0.01 eV. The first transition at that point whose mean Kane energy is 1 eV or more lies 2.78 eV higher.", "Some polarisation reaches 1 per μm at 4.36 eV, and each has done so by 5.68 eV. But they don't all reach it at once until 5.90 eV.", "Up to 11 eV, the mean ε₂, smoothed by 0.1 eV, has peaks of 3.8 at 7.1 eV and 8.7 at 8.0 eV."]}, "run_times": {"this_property": ["HSE06 single point with band energies (26 atoms, 36 k-points, bands at 6 k-points): 36 s on 16 vCPUs (AMD EPYC).", "r²SCAN single point with independent-particle optics (26 atoms, 54 k-points, 182 bands, k·p interpolation between the k-points): 96 s on 4 vCPUs (Intel Xeon).", "r²SCAN single point with independent-particle optics (26 atoms, 54 k-points, 1 k-point for the optics, 47 empty bands): 16 s on 16 vCPUs (Intel Xeon).", "Together these used 20 vCPU-minutes."]}}